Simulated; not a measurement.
{"formula": "Sr8AsP3Cl4", "space_group": "R-3m", "property": "relaxed structure and formation energy", "method": {"name": "r²SCAN+rVV10", "program": "dft"}, "notes": ["A learned potential took the relaxation's first steps, and DFT finished it. No distortion of lower symmetry was looked for, except any that an order of spins or orbitals brings, so the crystal may be unstable against one.", "The hull is built from a list of measured and predicted phases of these elements, in the same method. Most of those were relaxed by a learned potential and then loosely by DFT, which in a few left the potential's cell as it was.", "A label such as Sr1 counts that element's sites, in the structure's order.", "Our list of phases has no other structure of this formula, so none was compared.", "The gap in r²SCAN+rVV10 is typically 20 to 30% too narrow, by our tests."], "caution": "Some of these results are doubtful; see the notes after them.", "structure": {"cell": {"a": 8.86, "c": 21.034}, "sites": [["Sr", "6c", 0, 0, 0.2595], ["Sr", "18h", 0.165, 0.835, 0.5925], ["As", "3a", 0, 0, 0], ["P", "9e", 0.5, 0, 0], ["Cl", "3b", 0, 0, 0.5], ["Cl", "9d", 0.5, 0, 0.5]], "relaxed_in": "r²SCAN+rVV10", "before_relaxation": {"source": "a calculated one from the Alexandria database", "space_group": "R-3m", "cell": {"a": 8.915, "c": 21.604}, "sites": [["Sr", "6c", 0, 0, 0.2611], ["Sr", "18h", 0.1645, 0.8355, 0.5939], ["As", "3a", 0, 0, 0], ["P", "9e", 0.5, 0, 0], ["Cl", "3b", 0, 0, 0.5], ["Cl", "9d", 0.5, 0, 0.5]]}}, "values": {"formation_energy_eV_per_atom": -1.98, "energy_above_hull_meV_per_atom": 16, "cohesive_energy_eV_per_atom": 4.14, "band_gap_eV": 1.63, "density_g_per_cm3": 3.52, "volume_Å3_per_atom": 29.79, "magnetic_order": "none", "dimensions_of_bonding": 3, "is_polar": false, "nearest_neighbours_Å": {"Sr–P": 2.99, "Sr–As": 3.02, "Sr–Cl": 3.19}, "neighbours": {"Sr1": "3 P at 2.99 Å and 3 Cl at 3.22 Å [SrP₃Cl₃ octahedron, angles 87 to 96°]", "Sr2": "2 P at 2.99 Å, 1 As at 3.02 Å and 3 Cl (1 at 3.19 and 2 at 3.22 Å) [SrP₂AsCl₃ octahedron, angles 87 to 96°]", "As": "6 Sr at 3.02 Å", "P": "6 Sr at 2.99 Å", "Cl1": "6 Sr at 3.19 Å", "Cl2": "6 Sr at 3.22 Å"}, "lowest_mixture_of_other_formulas": [{"formula": "Sr2PCl", "space_group": "I4_1/amd", "share_of_atoms": 0.75, "formation_energy_eV_per_atom": -1.99, "structure_is_from": "our own calculations"}, {"formula": "Sr2AsCl", "space_group": "I4_1/amd", "share_of_atoms": 0.25, "formation_energy_eV_per_atom": -2.015, "structure_is_from": "our own calculations"}], "energy_above_that_mixture_meV_per_atom": 16}, "notes_on_the_results": {"notes": ["Through its 3 P and 3 Cl, Sr1 shares edges with 12 Sr, and corners with 6 Sr (Sr–P/Cl–Sr 180°). Through its 1 As, 2 P and 3 Cl, Sr2 shares edges with 12 Sr, and corners with 6 Sr (Sr–P/As/Cl–Sr 180°).", "The formation energy is relative to fcc Sr (ferromagnetic in r²SCAN+rVV10, unlike the real metal; the moments lower that metal by about 8 meV per Sr atom), grey As, black P (measured enthalpies usually start from red P or else from white P, which lies higher) and Cl₂ molecules.", "No moments survive from a start with parallel spins.", "Whether the band gap is direct is left open, since the calculated cell is nearly 4 copies of a smaller one, whose bands it folds together."], "on_the_method": {"known_error": "On compounds with a large volume per atom in our tests, it missed measured formation enthalpies by 0.06 eV per atom and volumes by 1.7% on average. Its competing phases and elements may have used any of our builds. Put on one zero, their energies agreed within 0.13 meV per atom in nine of ten, but about one magnetic run in fifty ended in another state."}}, "run_times": {"relaxation_and_ground_state": ["The learned potential PET-MAD, first guess at the structure, which DFT may not use (16 atoms): 11 s on 4 vCPUs (AMD EPYC).", "r²SCAN+rVV10 single point (16 atoms, 3×3×3 k-mesh, spin-polarised): 33 s on 4 vCPUs (Intel Xeon).", "r²SCAN+rVV10 single point (16 atoms, 108 k-points): 8 s on 16 vCPUs (Intel Xeon).", "r²SCAN+rVV10 relaxation (16 atoms, 3×3×3 k-mesh, 5 steps): 6 s on 16 vCPUs (AMD EPYC).", "r²SCAN+rVV10 single point with band energies (16 atoms, 3×3×3 k-mesh, bands at 35 k-points): 6 s on 16 vCPUs (AMD EPYC).", "r²SCAN+rVV10 single point with band energies (16 atoms, 3×3×3 k-mesh, bands at 3 k-points): 13 s on 4 vCPUs (Intel Xeon).", "Together these used 9.1 vCPU-minutes."]}}